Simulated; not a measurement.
{"formula": "Na2PbUF8", "space_group": "Pmmm", "property": "effective masses", "method": {"name": "r²SCAN+U without spin–orbit coupling or phonons, as the bare bands' conductivity masses, averaged over each edge's carriers at 300 K", "program": "The DFT code and BoltzTraP2 26.3.1"}, "notes": ["A carrier's mass is the harmonic mean over directions.", "The distance to the next band is the least at one k-point, among the states within 0.1 eV of the edge.", "The moments are held in their order, which a real crystal may have lost at 300 K. Another order, even of nearly the same energy, can halve or double a heavy mass.", "Values are capped at 50 mₑ. A heavier mass is only rough, and the interpolation's noise can make it far too light.", "These masses can depend strongly on the U, and with the same U two codes differed by a quarter in one of our tests. Real carriers in such a crystal may hop as small polarons, which are left out.", "In reality an actinide's 5f bands are much changed by spin–orbit coupling and by correlation, which are left out, so the figures for any edge that is made of them are only a rough guide.", "The remaining notes are on the crystal's structure and ground state.", "The ground state's moments on uranium are the spins alone, without the orbital moments that spin–orbit coupling brings. The real moments on uranium, and their order, may be quite different, or they may vanish.", "In our tests on UO₂, CeO₂ and CeF₃, the gap in r²SCAN+U was about 1 to 3 eV too narrow (against the measured gaps in Chen and Kaltsoyannis, J. Phys. Chem. C 126, 11426, 2022; Lukens et al., Chemical Science, 2023; and Itoh et al., Journal of Luminescence, 2009).", "With spin–orbit coupling a gap in r²SCAN+U is usually too narrow, so it needn't be nearer the real one than the gap without.", "r²SCAN+U can choose the wrong magnetic order, or give one to a crystal that really has none."], "caution": "Some of these results are doubtful; see the notes after them.", "values": {"electron_mass_mₑ": "over 50", "electron_masses_by_direction_mₑ": {"along b": "over 50", "along c": "over 50", "along a": "over 50"}, "electron_density_of_states_mass_mₑ": 37, "effective_density_of_conduction_states_at_300_K_per_cm3": 5.7e+21, "distance_to_the_next_conduction_band_of_its_spin_eV": 0.02, "hole_mass_mₑ": "over 50", "hole_masses_by_direction_mₑ": {"along b": 24, "along c": "over 50", "along a": "over 50"}, "hole_density_of_states_mass_mₑ": 19, "effective_density_of_valence_states_at_300_K_per_cm3": 2e+21, "distance_to_the_next_valence_band_of_its_spin_eV": 0.12}, "structure": {"cell": {"a": 4.012, "b": 5.616, "c": 7.987}, "sites": [["Na", "2q", 0, 0, 0.232], ["Pb", "1f", 0.5, 0.5, 0], ["U", "1h", 0.5, 0.5, 0.5], ["F", "2m", 0, 0.2448, 0], ["F", "2n", 0, 0.2764, 0.5], ["F", "4v", 0.5, 0.2555, 0.2811]], "relaxed_in": "r²SCAN+U (U = 1 eV on uranium)", "starting_structure": "a calculated one from the Alexandria database"}, "ground_state": {"method": "r²SCAN+U", "program": "dft", "energy_above_hull_meV_per_atom": 35, "magnetic_order": "antiferromagnetic"}, "notes_on_the_results": {"notes": ["Electrons: 330 mₑ along b, 8100 along c and 13000 along a, with a harmonic mean of 930. Their density-of-states mass, with all bands and valleys, is 37.1 mₑ. At the edge's own wavevector, the next band of its spin lies 0.05 eV higher. Among the states within 0.1 eV of the edge, that vertical distance falls to about 0.02 eV.", "Holes: 23.5 mₑ along b, 260 along c and 920 along a, with a harmonic mean of 63. Their density-of-states mass, with all bands and valleys, is 18.6 mₑ. At the edge's own wavevector, the next band of its spin lies 0.17 eV lower. Among the states within 0.1 eV of the edge, that vertical distance falls to about 0.12 eV.", "The gap of these bands, 2.05 eV, is well under HSE06's, 3.60, so their edges may be other states than the real ones, or have other shapes.", "The magnetic cell is twice as large as the crystal's primitive cell. That folds the bands, so the next band can be the same one, brought from another wavevector."], "on_the_method": {"known_error": "We have no test on magnets or on bands as narrow as its electrons' and holes', whose masses depend strongly on the functional and the U, and whose real carriers often hop as small polarons."}}, "run_times": {"this_property": ["r²SCAN+U single point with band energies, 4 runs (24 atoms, 120 k-points, spin-polarised): from 35 s (bands at 33 k-points) to 5.8 min (bands at 320 k-points) on 16 vCPUs (Intel Xeon), summing to 11 min.", "BoltzTraP2, band interpolation and Boltzmann transport (24 atoms, 8 bands, 33 irreducible k-points): 3 s on 4 vCPUs (AMD EPYC).", "Together these used 3.1 vCPU-hours."]}}